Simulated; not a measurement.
{"material": "amorphous Zn₅₇Ga₄₃ oxide", "family": "amorphous oxide semiconductors", "design": {"base": "Zn", "second": "Ga", "second_percent": 43, "third": null, "third_percent": 0, "fourth": null, "fourth_percent": 0}, "nominal_atomic_percent": {"Ga": 19.41, "O": 54.85, "Zn": 25.73}, "method": "One cell of this glass, which learned potentials quenched from the melt and DFT then relaxed. One cell's values scatter about the glass's. Springs kept the hot anions from pairing. So fast a quench leaves more disorder than a real glass has, and the composition may really crystallise or unmix. VASP then calculated the cells in r²SCAN+rVV10 at one k-point, without spin. A cell counts as relaxed if no force is over 0.15 eV/Å. A learned potential proposes how the ions follow a strain or a field, and directions in which it slides are pinned. That can leave one cell's modulus a fifth too high. The moduli are Voigt's averages, an upper bound. Neighbours are counted within 1.32 times the cation's usual distance to its three nearest anions, and their means are over the cations. The mean bond length averages each kind of bond's median. The formation energy is from the elements' crystals and molecules, whose runs had their own cutoff and k-meshes, with no correction. The electrons' responses are plain r²SCAN's. ε∞ is from our DFT code, by perturbation theory on a 3×3×3 mesh, with the cells as VASP had relaxed them. The ions' part of κ is VASP's, with Born charges from a finite field at one k-point. The spectrum is VASP's, of independent electrons on a 3×3×3 mesh, with the empty bands raised by HSE06's shift. Tauc's line is fitted where α is 30,000 to 200,000 per cm, and no gap is given where it ends well below the cells' lowest transitions. The index is at 633 nm, from our DFT code's ε∞, with that spectrum's dispersion.", "check_against_measurements": {"summary": "Against measurements on dense films and bulk glasses of oxides and oxynitrides, this method's mean error, and its root-mean-square error in a change, were: density 1% low and 5% (45 cases); Young's modulus 18% low and 21% (29 cases); index 1% high and 3% (34 cases); dielectric constant κ 3% low and 37% (76 cases); Tauc gap 13% low and 23% (31 cases, and 1 with no value). Over amorphous materials of all sorts, they were 1% high and 2% for 50 bond lengths, and 1% high and 13% for 53 coordination numbers. No formation energy or thermal conductivity was compared. Those cases had ε∞ from VASP's finite field at one k-point, so the index and κ with our DFT code's ε∞ haven't been compared with measurements.", "properties": {"density": {"bar": "met", "least_change_taken_as_resolved": "12%"}, "Young's modulus": {"bar": "missed, with an error in a change of 21% (23% among films), against a bar of 11% and 64% for predicting no change", "least_change_taken_as_resolved": "26%"}, "refractive index": {"bar": "missed, with an error in a change of 4.1% among films, against a bar of 3.5% and 19% for predicting no change", "least_change_taken_as_resolved": "7%"}, "dielectric constant κ": {"bar": "missed, with an error in a change of 37% (45% among films), against a bar of 15% and 90% for predicting no change", "least_change_taken_as_resolved": "57%"}, "mean bond length": {"bar": "missed, with an error in a change of 2.7% among films, against a bar of 2% and 22% for predicting no change", "least_change_taken_as_resolved": "4%"}, "mean coordination number": {"bar": "missed, with an error in a change of 13% (15% among films), against a bar of 10% and 69% for predicting no change", "least_change_taken_as_resolved": "17%"}}}, "atoms_in_the_cell": {"Ga": 20, "O": 57, "Zn": 27}, "density_g_per_cm3": 5.122, "youngs_modulus_gpa": 75.59, "mean_coordination": 4.17, "mean_bond_length_angstrom": 1.928, "formation_energy_ev_per_atom": -1.744, "static_dielectric_constant": 11.436, "refractive_index": 1.969, "bulk_modulus_gpa": 66.963, "shear_modulus_gpa": 28.81, "electronic_dielectric_constant": 3.713, "hse06_gap_between_levels_at_gamma_ev": 2.656, "failures": [], "structure_from_the_learned_potential": {"cubic_cell_side_angstrom": 11.037, "positions_angstrom": {"Ga": [[3.577, 3.364, 0.736], [3.203, 0.768, 2.467], [0.66, 3.768, 10.423], [0.595, 10.076, 1.311], [0.577, 10.994, 7.237], [7.295, 9.425, 10.059], [4.521, 2.353, 7.583], [3.284, 10.905, 5.361], [1.16, 3.074, 7.621], [7.814, 8.793, 4.189], [1.318, 7.484, 3.224], [7.89, 2.122, 1.144], [3.23, 4.857, 9.126], [8.551, 0.959, 3.634], [4.422, 8.85, 3.397], [3.677, 10.328, 8.123], [8.617, 4.354, 7.87], [8.313, 6.599, 9.769], [10.859, 8.871, 9.365], [4.848, 7.581, 9.394]], "O": [[5.788, 6.293, 1.465], [4.243, 6.159, 8.348], [3.116, 7.682, 2.782], [0.852, 7.816, 8.292], [8.894, 10.156, 3.697], [9.12, 8.264, 9.095], [6.278, 8.734, 3.146], [3.76, 7.823, 10.824], [8.221, 4.785, 6.114], [10.159, 1.171, 4.75], [2.195, 10.05, 6.983], [6.696, 7.64, 9.703], [4.772, 8.883, 8.046], [5.764, 10.279, 10.804], [5.63, 2.091, 9.097], [8.591, 2.507, 7.77], [1.046, 1.599, 6.559], [5.655, 6.331, 5.698], [4.423, 10.259, 2.219], [8.375, 7.114, 3.57], [2.027, 2.712, 0.03], [6.976, 0.942, 2.385], [10.469, 9.766, 6.402], [2.968, 3.322, 8.049], [6.811, 3.533, 0.831], [4.304, 1.756, 1.225], [5.398, 3.614, 6.599], [2.269, 10.749, 1.179], [7.486, 8.454, 5.989], [3.543, 4.712, 1.945], [7.115, 5.046, 8.849], [1.629, 2.317, 2.855], [9.599, 5.442, 8.978], [8.292, 1.438, 10.544], [0.733, 5.844, 2.59], [10.975, 0.647, 0.634], [7.936, 9.181, 0.804], [4.243, 9.304, 5.16], [7.439, 1.577, 5.034], [1.09, 7.298, 5.05], [3.967, 1.153, 4.135], [9.192, 2.222, 2.437], [10.52, 3.843, 0.723], [1.535, 5.217, 9.712], [8.887, 6.576, 0.583], [0.151, 8.737, 0.115], [4.165, 0.669, 6.929], [5.849, 3.75, 3.863], [1.684, 10.8, 4.35], [7.712, 10.448, 8.559], [4.38, 4.303, 10.412], [0.448, 4.635, 6.984], [3.291, 0.002, 9.747], [0.149, 8.922, 2.726], [2.686, 4.457, 4.848], [0.073, 10.725, 8.992], [0.183, 2.547, 9.113]], "Zn": [[7.591, 6.324, 5.15], [9.608, 8.354, 1.189], [7.406, 1.277, 8.802], [1.755, 0.869, 10.58], [1.036, 1.647, 4.554], [7.029, 3.425, 5.431], [10.773, 10.128, 4.421], [6.437, 10.24, 1.702], [0.297, 6.02, 8.396], [3.9, 6.562, 1.287], [3.809, 9.631, 0.39], [4.531, 4.729, 4.988], [4.934, 0.963, 10.556], [9.149, 1.785, 6.172], [5.791, 5.391, 7.423], [7.288, 7.287, 1.854], [5.462, 8.252, 6.294], [6.234, 3.856, 10.098], [2.002, 4.317, 3.042], [5.915, 4.59, 2.174], [1.146, 8.428, 6.518], [8.653, 9.269, 7.33], [11.013, 2.264, 1.811], [10.269, 5.562, 1.453], [10.048, 1.106, 9.954], [1.36, 5.516, 5.594], [5.728, 1.754, 3.686]]}}, "structure_relaxed_by_dft": {"cubic_cell_side_angstrom": 10.97, "positions_angstrom": {"Ga": [[3.535, 3.348, 0.743], [3.137, 0.766, 2.457], [0.608, 3.767, 10.36], [0.574, 10.013, 1.307], [0.593, 10.929, 7.224], [7.273, 9.376, 9.998], [4.499, 2.352, 7.521], [3.284, 10.831, 5.319], [1.144, 3.052, 7.573], [7.798, 8.721, 4.133], [1.272, 7.412, 3.205], [7.852, 2.174, 1.155], [3.219, 4.847, 9.063], [8.493, 0.964, 3.62], [4.388, 8.759, 3.353], [3.706, 10.276, 8.069], [8.649, 4.314, 7.821], [8.278, 6.53, 9.721], [10.824, 8.797, 9.334], [4.83, 7.541, 9.33]], "O": [[5.678, 6.326, 1.455], [4.236, 6.131, 8.258], [3.053, 7.623, 2.741], [0.924, 7.778, 8.251], [8.86, 10.1, 3.647], [9.1, 8.167, 9.004], [6.248, 8.684, 3.115], [3.669, 7.792, 10.708], [8.218, 4.746, 6.069], [10.121, 1.158, 4.73], [2.218, 10.002, 6.925], [6.667, 7.589, 9.677], [4.812, 8.841, 7.982], [5.719, 10.216, 10.717], [5.59, 2.11, 9.048], [8.588, 2.461, 7.762], [1.096, 1.576, 6.512], [5.641, 6.281, 5.607], [4.374, 10.192, 2.198], [8.378, 7.053, 3.48], [1.976, 2.695, 0.052], [6.938, 0.953, 2.367], [10.422, 9.71, 6.38], [2.947, 3.313, 7.994], [6.793, 3.599, 0.836], [4.301, 1.764, 1.256], [5.381, 3.612, 6.546], [2.228, 10.718, 1.124], [7.484, 8.353, 5.936], [3.502, 4.701, 1.959], [7.122, 5.036, 8.774], [1.625, 2.287, 2.83], [9.609, 5.349, 9.009], [8.182, 1.419, 10.501], [0.662, 5.754, 2.632], [10.809, 0.624, 0.668], [7.918, 9.146, 0.809], [4.212, 9.211, 5.12], [7.392, 1.538, 5.048], [1.052, 7.246, 5.032], [3.933, 1.172, 4.116], [9.122, 2.301, 2.492], [10.375, 3.798, 0.709], [1.529, 5.204, 9.673], [8.801, 6.53, 0.603], [0.155, 8.634, 0.146], [4.209, 0.662, 6.862], [5.822, 3.742, 3.831], [1.698, 10.716, 4.255], [7.739, 10.394, 8.503], [4.359, 4.308, 10.369], [0.354, 4.584, 6.947], [3.269, 0.043, 9.668], [0.105, 8.842, 2.719], [2.63, 4.373, 4.868], [0.134, 10.665, 8.999], [0.198, 2.478, 9.073]], "Zn": [[7.589, 6.265, 5.075], [9.561, 8.277, 1.298], [7.327, 1.269, 8.737], [1.668, 0.87, 10.436], [1.054, 1.65, 4.54], [7.006, 3.4, 5.381], [10.725, 10.072, 4.402], [6.388, 10.196, 1.68], [0.307, 6.012, 8.349], [3.791, 6.523, 1.22], [3.759, 9.594, 0.363], [4.481, 4.692, 4.961], [4.902, 0.987, 10.513], [9.098, 1.718, 6.161], [5.808, 5.379, 7.352], [7.209, 7.282, 1.764], [5.456, 8.186, 6.229], [6.214, 3.867, 10.03], [1.97, 4.27, 3.045], [5.828, 4.622, 2.164], [1.21, 8.38, 6.473], [8.636, 9.183, 7.269], [10.93, 2.246, 1.811], [10.105, 5.477, 1.522], [9.924, 1.082, 9.894], [1.274, 5.453, 5.542], [5.665, 1.769, 3.615]]}}, "run_times": ["r²SCAN response to a field in our DFT code, 4 runs (102 to 104 atoms): 26 to 31 s each on one H100."]}